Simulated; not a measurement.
{"formula": "BaCaAu2Sn2", "space_group": "P-3m1", "property": "Mössbauer parameters", "of": {"nucleus": "119Sn"}, "method": {"name": "r²SCAN", "program": "dft", "known_error": "In our tests its isomer shifts missed 27 measured ones by 0.12 mm/s on average, and its splittings were typically a quarter off, and too large for tin(II)."}, "notes": ["The parameters are for atoms at rest. Velocities are for the γ ray of 23.87 keV. The splitting has the sign of eQVzz, for the excited level's tabulated quadrupole moment Q of −132 mb (Stone, IAEA, INDC(NDS)-0833, 2021).", "The isomer shift is against CaSnO₃ or SnO₂, from the density at the nucleus by a straight line that is fitted to the measured shifts of 27 sites. How well it ranks similar crystals hasn't been tested.", "Spin–orbit coupling is left out, which can move the gradients at and beside Au and Sn. In our tests it moved some heavy elements' by next to nothing, and Bi's in Bi₂Se₃ by over half."], "values": {"sites": {"Sn": {"isomer_shift_mm_per_s": 1.97, "quadrupole_splitting_mm_per_s": -1.13, "Vzz_1e21_V_per_m2": 13.7, "asymmetry": 0, "Vzz_axis": "along c"}}}, "structure": {"cell": {"a": 4.835, "c": 8.053}, "sites": [["Ba", "1a", 0, 0, 0], ["Ca", "1b", 0, 0, 0.5], ["Au", "2d", "1/3", "2/3", 0.3151], ["Sn", "2d", "1/3", "2/3", 0.7041]], "relaxed_in": "r²SCAN", "starting_structure": "a calculated one from the Alexandria database"}, "ground_state": {"method": "r²SCAN", "program": "dft", "energy_above_hull_meV_per_atom": 8, "magnetic_order": "none"}, "notes_on_the_results": {"notes": ["By Löwdin's projections, Sn's valence shell holds 1.48 s and 3.17 p electrons, of which the p orbital along the axis of Vzz holds 0.97 electrons, and the two across it 1.10 each on average. These counts move charge from anions to cations, so they compare only between sites with like neighbours, and to about 0.03 electron. In our tests an imbalance of under 0.2 electron followed the gradient poorly. In a few test crystals an s electron was worth about +3.6 mm/s of shift, and a p electron −0.4."]}, "run_times": {"this_property": ["r²SCAN single point with electric field gradients (6 atoms, 2,890 k-points): 13 s on 16 vCPUs (AMD EPYC).", "r²SCAN single point with electric field gradients (6 atoms, 1,352 k-points): 25 s on 4 vCPUs (AMD EPYC).", "r²SCAN single point (6 atoms, 600 k-points): 17 s on 4 vCPUs (AMD EPYC).", "Together these used 6.3 vCPU-minutes."]}}